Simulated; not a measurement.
{"formula": "CuCdAlTe3", "space_group": "Cm", "property": "band gap under pressure", "method": {"name": "r²SCAN+rVV10, from cells of slightly less and more volume with the shape and atoms relaxed, at 0 K", "program": "dft", "known_error": "In our tests of r²SCAN on nine mostly stiff crystals without moments, the gap's dE/d ln V was on average 1.0 eV from the measured one and its dE/dP 7 meV per GPa, though a soft crystal's error per GPa can be many times that."}, "notes": ["The slopes leave out spin–orbit coupling, which can change them.", "The remaining notes are on the crystal's structure and ground state.", "r²SCAN+rVV10 puts Cu's and Ag's filled d levels too high, so such a compound's gap is typically 0.6 to 1.1 eV too narrow, and can close."], "values": {"gap_slope_with_pressure_meV_per_GPa": 77.4, "gap_slope_with_log_volume_eV": -4.04, "least_direct_gap_slope_with_log_volume_eV": -4.04, "hydrostatic_bulk_modulus_GPa": 52.2}, "structure": {"cell": {"a": 14.451, "b": 4.342, "c": 6.21, "beta": 115.33}, "sites": [["Cu", "2a", 0, 0, 0], ["Cd", "2a", 0.3326, 0, 0.3168], ["Al", "2a", 0.6598, 0, 0.6341], ["Te", "2a", 0.1513, 0, 0.8802], ["Te", "2a", 0.5046, 0, 0.2199], ["Te", "2a", 0.8347, 0, 0.606]], "relaxed_in": "r²SCAN+rVV10", "starting_structure": "a calculated one, made by putting other elements into a structure from the Materials Project or the Crystallography Open Database and relaxing it with the learned potential PET-OMat"}, "ground_state": {"method": "r²SCAN+rVV10", "program": "dft", "energy_above_hull_meV_per_atom": 16, "band_gap_eV": 0.99, "band_gap_with_spin_orbit_eV": 0.89, "magnetic_order": "none"}, "notes_on_the_results": {"notes": ["With 2% less and more volume (steps of 0.02 in ln V), and the shape and atoms relaxed, the pressure changes by +1.09 and −0.99 GPa, which is a bulk modulus of 52.2 GPa. Each 1% of volume changes a by 0.33%, b by 0.35% and c by 0.32%, and the angles too.", "The r²SCAN+rVV10 gap changes by +81 meV when squeezed and by −80 meV when stretched, so dE/d ln V is −4.04 eV and dE/dP is 77.4 meV per GPa.", "The gap stays direct, so the least direct gap has nearly the same slope."]}, "run_times": {"this_property": ["r²SCAN+rVV10 relaxation in a fixed cell, 7 runs (6 atoms, 243 k-points): from 10 s (1 step) to 29 s (5 steps) on 16 vCPUs, summing to 2.0 min.", "r²SCAN+rVV10 single point with band energies, 3 runs (6 atoms, bands at 63 k-points): from 16 s (48 k-points) to 21 s (135 k-points) on 4 vCPUs (AMD EPYC), summing to 56 s.", "Together these used 36 vCPU-minutes."]}}